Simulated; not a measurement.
{"formula": "Hg2AsBr", "space_group": "Pmma", "property": "effective masses", "method": {"name": "r²SCAN+rVV10 without spin–orbit coupling or phonons, as the bare bands' conductivity masses, averaged over each edge's carriers at 300 K", "program": "The DFT code and BoltzTraP2 26.3.1"}, "notes": ["The layers lie in the ab plane.", "By the lengths of its bonds it only just counts as layered, so the mass within its layers needn't be that of separate sheets.", "A carrier's mass is the harmonic mean over directions.", "The distance to the next band is the least at one k-point, among the states within 0.1 eV of the edge.", "Spin–orbit coupling on its heavy atoms can change the masses markedly.", "The remaining notes are on the crystal's structure and ground state.", "Without spin–orbit coupling, a narrow gap in r²SCAN+rVV10 of a compound of Sb, Te, Hg or Tl can be too wide as well as too narrow."], "caution": "Some of these results are doubtful; see the notes after them.", "values": {"electron_mass_mₑ": 0.11, "electron_masses_by_direction_mₑ": {"along b": 0.05, "along a": 0.27, "along c": 0.27}, "electron_mass_within_layers_mₑ": 0.084, "electron_density_of_states_mass_mₑ": 0.15, "effective_density_of_conduction_states_at_300_K_per_cm3": 1.4e+18, "conduction_bottom_at": "Γ", "distance_to_the_next_conduction_band_eV": 0.89, "hole_mass_mₑ": 0.47, "hole_masses_by_direction_mₑ": {"along b": 0.18, "along c": 2.8, "along a": 3.1}, "hole_mass_within_layers_mₑ": 0.33, "hole_density_of_states_mass_mₑ": 1.0, "effective_density_of_valence_states_at_300_K_per_cm3": 2.6e+19, "valence_top_at": "Γ", "distance_to_the_next_valence_band_eV": 0.06}, "structure": {"cell": {"a": 7.231, "b": 4.727, "c": 6.988}, "sites": [["Hg", "2a", 0, 0, 0], ["Hg", "2f", 0.25, 0.5, 0.3814], ["As", "2e", 0.25, 0, 0.2486], ["Br", "2f", 0.25, 0.5, 0.7755]], "relaxed_in": "r²SCAN+rVV10", "starting_structure": "a calculated one from the Alexandria database"}, "ground_state": {"method": "r²SCAN+rVV10", "program": "dft", "energy_above_hull_meV_per_atom": 26, "magnetic_order": "none"}, "notes_on_the_results": {"notes": ["The gap of these bands, 0.63 eV, is well under HSE06's with spin–orbit coupling, 1.16, so a light band's mass is probably too light."], "on_the_method": {"known_error": "These bands' gap is far from HSE06's, which our tests don't cover, and a light band's mass can then be off by a factor of two or more."}}, "run_times": {"this_property": ["r²SCAN+rVV10 single point with band energies (8 atoms, 90 k-points, bands at 52 k-points): 10 s on 4 vCPUs (AMD EPYC).", "r²SCAN+rVV10 single point with band energies, 5 runs (8 atoms, 90 k-points): from 7 s (bands at 180 k-points) to 22 s (bands at 320 k-points) on 16 vCPUs (Intel Xeon), summing to 66 s.", "BoltzTraP2, band interpolation and Boltzmann transport (8 atoms, 5 bands, 708 irreducible k-points): 17 s on 4 vCPUs (AMD EPYC).", "Together these used 19 vCPU-minutes."]}}